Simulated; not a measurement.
{"material": "amorphous SiO₂/largely crystalline HfO₂ with an oxide layer of 75% Ti and 25% Tc", "family": "dipole layers between amorphous silica and largely crystalline hafnia", "design": {"dopant": "Tc", "codopant": "Ti", "share": 75}, "added_cations_1e14_per_cm2": {"Tc": 1.81, "Ti": 5.44}, "method": "Learned potentials made this structure. NEP89 quenched the two films, and PET-MAD relaxed them, and then, with every mass set to 25 u, melted the middle of the stack at 5000 K, held it at 3200 K for 4.5 ps, cooled it to 1400 K in 9 ps and then to 100 K, and relaxed it. r²SCAN at 500 eV (PAW, Γ point, dipole correction) then relaxed it for up to 12 steps, towards 0.12 eV/Å. Atoms tagged 0 stayed where the potentials put them, and those tagged 2 moved as one body. The undoped stacks' and crystalline oxides' values were calculated beforehand in the DFT code, with the same PAW files. A threshold shift is the vacuum step of a blank, which is the same stack with a layer of HfO₂, less this stack's. In trials with Tc alone, no chain of bonds joined the silica to the hafnia in 8 of 11 cells. The shift of such a cell is that of two separate faces with the oxide between them, and not of a bonded gate stack.", "check_against_measurements": "This method missed its check: for six elements, differences between mean shifts were 0.32 V off, where 0.25 was allowed and predicting no change gives 0.44. That supports a large change's direction, and not its size. The other quantities are unchecked. No measured shift was compared for Tc. Measured with Ti alone, in other stacks: about +0.25 V for 1 nm of its oxide (Maeng et al., Applied Physics Letters 96, 082905, 2010).", "limits": "There is no silicon channel, gate metal or fixed charge, and the layer was put at the interface by hand. The potentials have no explicit long-range electrostatics. PET-MAD's energies favour large dipoles more than r²SCAN's do, so it probably exaggerates differences between layers. The slab's free faces can set its gap. The melt's height is fixed by an assumed volume for each oxide, which the added thickness mostly repeats.", "note": "This is one small glass. Its step scatters from glass to glass by 0.6 to 1.2 V, depending on the layer, so only the mean of many is a prediction. A state's shares are as the DFT code divides it among the atoms, and another division would give other shares.", "zero_of_the_shifts": "The blank only adds HfO₂ to HfO₂, which should shift nothing, yet its vacuum step lies 0.26 ± 0.05 V from that of the stack with no layer, for an unknown cause. So the zero of these shifts is unsure by about that much, and those from the blank were mostly more negative than the measured ones.", "threshold_shift_of_all_cells_V": {"mean": -0.349, "standard_error": 0.079, "cells": 114, "mean_from_the_stack_with_no_layer": -0.101}, "r2SCAN": {"vacuum_step_hafnia_less_silica_eV": -0.414, "slab_gap_eV": 0.325, "highest_filled_state_shares": {"O": 0.94, "Si": 0.0, "Hf": 0.05, "Tc": 0.0, "Ti": 0.01}, "lowest_empty_state_shares": {"O": 0.46, "Si": 0.01, "Hf": 0.01, "Tc": 0.48, "Ti": 0.05}, "threshold_shift_V": -1.447, "largest_force_left_eV_per_angstrom": 0.648, "dopants": {"Tc": {"effective_coordination_number": 4.13, "oxygen_bond_angstrom": 1.738, "share_of_its_oxygens_on_Si": 0.22, "share_of_its_oxygens_on_Hf": 0.11}, "Ti": {"effective_coordination_number": 4.32, "oxygen_bond_angstrom": 1.865, "share_of_its_oxygens_on_Si": 0.38, "share_of_its_oxygens_on_Hf": 0.46}}, "Si_O_Si_bridges": 42, "oxygens_on_one_Si": 12, "O_O_bonds": 0}, "structure_from_the_learned_potentials": {"cell_angstrom": [10.5, 10.5, 30.0], "elements": "O O O O Si O Si O O O O O Si O O Si Si Si O Si Si O O O Si O Si O O Si O O O Si O O O O O Si Si O O Si O O O O O Si Si O O O O O O Si Si O Si O O O Si Si O O Si O O Si O Hf Hf O O O O O O O O O O O O Hf O O Hf Hf O O O Hf Hf O O Hf O Hf Hf O Hf Hf Hf Hf O O Hf O Hf O O O O O O O O O O Hf O O O O Hf Hf Hf Hf O O O O Hf O Hf O O Hf O O O Tc O Ti O Ti O O O O O Ti O O O Tc Ti Ti O O O O O O O Ti O", "tags": "010011110010000101000110111100010010000011101100100010111111000110101101212112222211122112221222111211121121112222121111211121222112122222212111111111111111111111111111111", "positions_angstrom": [[7.958, 3.794, 7.768], [6.3, 8.624, 10.126], [5.118, 6.359, 5.468], [9.864, 5.05, 6.217], [2.889, 9.722, 9.676], [0.723, 2.793, 9.805], [2.845, 4.694, 11.272], [5.823, 7.806, 15.394], [9.252, 0.925, 7.919], [0.346, 1.408, 5.786], [4.373, 4.39, 11.743], [6.62, 9.999, 7.782], [1.799, 3.466, 8.73], [5.679, 4.941, 7.557], [5.818, 0.955, 5.609], [10.44, 9.301, 13.543], [1.825, 1.175, 6.464], [6.856, 7.354, 10.938], [1.164, 7.209, 6.675], [4.845, 2.131, 6.16], [5.746, 4.946, 5.924], [6.217, 3.634, 9.833], [5.528, 2.554, 14.549], [1.703, 10.051, 6.469], [1.031, 1.32, 10.445], [3.04, 7.23, 16.429], [5.867, 4.538, 11.132], [4.496, 4.688, 15.937], [5.318, 7.782, 7.797], [0.31, 5.913, 7.249], [3.46, 8.271, 6.123], [1.786, 3.988, 12.264], [8.858, 8.914, 8.948], [5.643, 9.071, 8.731], [2.683, 8.822, 11.016], [2.117, 8.838, 8.548], [7.311, 4.863, 5.459], [4.976, 3.59, 5.408], [1.847, 2.175, 7.752], [2.095, 8.552, 6.95], [9.504, 7.536, 9.527], [6.711, 7.753, 12.549], [8.15, 0.586, 10.483], [9.296, 1.217, 6.29], [7.008, 4.233, 12.216], [2.919, 4.074, 9.734], [4.357, 10.012, 9.049], [9.771, 6.56, 8.274], [8.38, 6.996, 10.578], [6.4, 3.652, 8.241], [5.002, 7.804, 6.197], [8.697, 2.614, 5.714], [0.386, 7.633, 10.318], [8.28, 0.032, 5.74], [0.086, 0.116, 9.925], [6.962, 0.815, 12.928], [2.387, 6.272, 11.335], [9.117, 0.013, 9.267], [6.575, 1.284, 14.461], [0.803, 8.136, 12.782], [6.719, 10.214, 6.144], [3.318, 1.574, 5.886], [5.481, 2.404, 7.67], [9.356, 10.059, 12.586], [8.39, 0.795, 12.105], [8.514, 4.124, 6.271], [2.483, 0.746, 10.022], [6.064, 8.851, 5.52], [5.812, 3.861, 15.555], [5.92, 6.098, 10.662], [1.253, 4.799, 7.981], [1.576, 7.681, 11.401], [6.361, 2.352, 22.769], [1.088, 0.523, 19.321], [7.825, 2.349, 24.161], [5.397, 9.61, 18.435], [10.28, 3.99, 20.921], [1.108, 5.852, 22.772], [1.108, 9.356, 22.768], [1.11, 2.355, 22.778], [9.083, 9.365, 22.571], [3.872, 7.606, 24.528], [9.996, 9.621, 18.673], [7.926, 2.07, 15.059], [7.574, 2.492, 18.878], [6.678, 4.097, 24.591], [3.835, 9.366, 22.572], [8.91, 5.916, 17.271], [7.035, 4.73, 14.877], [3.87, 4.104, 24.538], [5.248, 7.6, 23.062], [7.83, 5.849, 24.16], [1.925, 4.466, 17.364], [1.433, 7.604, 24.581], [9.086, 2.353, 22.579], [5.242, 0.602, 23.061], [6.273, 0.768, 19.251], [10.006, 5.535, 18.869], [2.466, 4.23, 20.435], [10.492, 0.605, 23.063], [5.04, 0.542, 20.89], [6.525, 9.311, 16.832], [3.655, 9.199, 20.492], [6.683, 7.6, 24.587], [0.98, 3.943, 19.091], [3.568, 2.38, 20.465], [7.83, 9.354, 24.157], [8.921, 2.416, 20.483], [7.818, 0.477, 20.475], [2.154, 2.207, 18.962], [2.58, 5.852, 24.157], [6.357, 9.351, 22.772], [2.579, 2.353, 24.166], [9.118, 4.104, 24.535], [1.128, 9.584, 16.535], [1.426, 0.602, 24.59], [5.0, 4.125, 20.929], [10.33, 0.609, 20.92], [7.447, 5.628, 18.488], [7.699, 4.206, 20.652], [9.117, 0.601, 24.536], [2.496, 7.699, 20.953], [7.807, 7.72, 20.119], [6.182, 4.126, 19.204], [6.675, 0.602, 24.587], [2.516, 1.304, 16.31], [3.868, 0.605, 24.534], [1.429, 4.106, 24.592], [10.495, 7.605, 23.059], [9.021, 9.205, 20.459], [3.558, 6.077, 20.479], [10.494, 4.101, 23.067], [9.1, 3.955, 16.761], [9.085, 5.855, 22.575], [9.122, 7.606, 24.528], [3.837, 5.85, 22.575], [2.579, 9.357, 24.156], [3.835, 2.357, 22.58], [5.242, 4.098, 23.066], [4.583, 5.371, 18.665], [6.359, 5.848, 22.776], [8.778, 6.002, 20.467], [4.982, 7.586, 20.872], [7.546, 0.386, 17.471], [10.181, 2.291, 18.888], [5.307, 7.828, 13.736], [9.668, 4.444, 13.522], [8.076, 3.759, 13.615], [4.328, 6.506, 13.503], [0.396, 3.016, 12.925], [10.159, 7.57, 20.988], [10.066, 1.045, 16.474], [9.636, 8.912, 14.889], [2.374, 6.58, 18.724], [9.007, 2.262, 12.518], [1.913, 7.947, 17.608], [4.377, 9.173, 13.43], [2.523, 0.521, 20.745], [0.799, 2.35, 14.574], [1.086, 0.846, 15.602], [3.366, 5.508, 17.209], [8.237, 2.406, 17.01], [8.109, 8.018, 16.976], [5.002, 2.36, 19.036], [6.48, 3.293, 16.949], [6.108, 10.491, 15.27], [0.899, 1.486, 12.026], [0.084, 7.339, 17.09], [2.385, 9.391, 18.782], [9.817, 8.978, 16.792], [1.144, 10.34, 14.068]]}, "structure_after_r2SCAN": {"cell_angstrom": [10.5, 10.5, 30.0], "elements": "O O O O Si O Si O O O O O Si O O Si Si Si O Si Si O O O Si O Si O O Si O O O Si O O O O O Si Si O O Si O O O O O Si Si O O O O O O Si Si O Si O O O Si Si O O Si O O Si O Hf Hf O O O O O O O O O O O O Hf O O Hf Hf O O O Hf Hf O O Hf O Hf Hf O Hf Hf Hf Hf O O Hf O Hf O O O O O O O O O O Hf O O O O Hf Hf Hf Hf O O O O Hf O Hf O O Hf O O O Tc O Ti O Ti O O O O O Ti O O O Tc Ti Ti O O O O O O O Ti O", "tags": "010011110010000101000110111100010010000011101100100010111111000110101101212112222211122112221222111211121121112222121111211121222112122222212111111111111111111111111111111", "positions_angstrom": [[7.958, 3.794, 7.768], [6.316, 8.65, 10.129], [5.118, 6.359, 5.468], [9.864, 5.05, 6.217], [2.902, 9.714, 9.674], [0.742, 2.795, 9.814], [2.956, 4.655, 11.224], [6.521, 7.183, 15.428], [9.252, 0.925, 7.919], [0.346, 1.408, 5.786], [4.488, 4.379, 11.67], [6.62, 9.999, 7.782], [1.799, 3.466, 8.73], [5.679, 4.941, 7.557], [5.818, 0.955, 5.609], [10.81, 9.225, 13.647], [1.825, 1.175, 6.464], [6.866, 7.358, 10.909], [1.164, 7.209, 6.675], [4.845, 2.131, 6.16], [5.746, 4.946, 5.924], [6.255, 3.583, 9.819], [6.024, 1.945, 14.854], [1.703, 10.051, 6.469], [1.085, 1.301, 10.394], [3.771, 6.756, 16.805], [5.947, 4.587, 11.04], [5.106, 4.229, 15.954], [5.318, 7.782, 7.797], [0.31, 5.913, 7.249], [3.46, 8.271, 6.123], [2.015, 3.877, 12.258], [8.858, 8.914, 8.948], [5.643, 9.071, 8.731], [2.725, 8.798, 10.999], [2.117, 8.838, 8.548], [7.311, 4.863, 5.459], [4.976, 3.59, 5.408], [1.847, 2.175, 7.752], [2.095, 8.552, 6.95], [9.527, 7.537, 9.537], [6.742, 7.64, 12.548], [8.298, 0.45, 10.593], [9.296, 1.217, 6.29], [7.172, 4.399, 12.052], [2.971, 4.048, 9.683], [4.357, 10.012, 9.049], [9.771, 6.56, 8.274], [8.398, 7.003, 10.581], [6.4, 3.652, 8.241], [5.002, 7.804, 6.197], [8.697, 2.614, 5.714], [0.405, 7.629, 10.357], [8.28, 0.032, 5.74], [0.181, 0.095, 9.813], [7.274, 0.343, 13.124], [2.467, 6.22, 11.282], [9.174, -0.009, 9.262], [7.096, 0.716, 14.718], [1.036, 7.996, 12.855], [6.719, 10.214, 6.144], [3.318, 1.574, 5.886], [5.481, 2.404, 7.67], [9.679, 9.897, 12.676], [8.613, 0.541, 12.212], [8.514, 4.124, 6.271], [2.541, 0.756, 9.982], [6.064, 8.851, 5.52], [6.393, 3.345, 15.663], [5.926, 6.124, 10.509], [1.253, 4.799, 7.981], [1.656, 7.624, 11.391], [7.538, 1.795, 22.833], [2.223, 0.06, 19.401], [9.002, 1.793, 24.226], [6.264, 9.022, 18.662], [11.354, 3.564, 21.012], [2.284, 5.296, 22.836], [2.285, 8.8, 22.833], [2.287, 1.798, 22.843], [10.26, 8.808, 22.636], [5.049, 7.049, 24.592], [11.025, 9.146, 18.714], [8.49, 1.398, 15.247], [8.704, 1.907, 18.709], [7.855, 3.541, 24.655], [5.012, 8.81, 22.637], [9.835, 5.543, 17.392], [7.439, 4.204, 14.756], [5.047, 3.547, 24.603], [6.425, 7.044, 23.127], [9.007, 5.292, 24.225], [2.768, 3.895, 17.395], [2.61, 7.048, 24.645], [10.263, 1.796, 22.644], [6.419, 0.046, 23.125], [7.426, 0.172, 19.302], [10.994, 4.997, 18.9], [3.601, 3.648, 20.628], [11.669, 0.048, 23.128], [6.25, -0.039, 20.969], [7.231, 8.602, 16.978], [4.857, 8.682, 20.539], [7.86, 7.043, 24.651], [2.108, 3.487, 19.267], [4.72, 1.845, 20.534], [9.007, 8.797, 24.222], [10.003, 1.906, 20.537], [8.978, 0.006, 20.519], [3.334, 1.728, 19.017], [3.757, 5.296, 24.222], [7.534, 8.795, 22.837], [3.756, 1.797, 24.23], [10.295, 3.547, 24.599], [1.696, 9.764, 16.533], [2.603, 0.045, 24.654], [6.137, 3.587, 20.962], [11.51, -0.013, 20.994], [8.412, 5.155, 18.64], [8.798, 3.58, 20.632], [10.294, 0.045, 24.6], [3.672, 7.19, 20.965], [8.952, 7.213, 20.155], [7.218, 3.597, 19.207], [7.852, 0.046, 24.651], [3.142, 1.404, 15.86], [5.045, 0.048, 24.599], [2.606, 3.549, 24.657], [11.672, 7.048, 23.123], [10.171, 8.663, 20.573], [4.676, 5.52, 20.606], [11.671, 3.545, 23.131], [9.782, 3.8, 16.455], [10.262, 5.298, 22.639], [10.299, 7.049, 24.592], [5.014, 5.293, 22.639], [3.756, 8.8, 24.22], [5.012, 1.8, 22.645], [6.419, 3.542, 23.13], [5.52, 4.826, 18.707], [7.536, 5.291, 22.84], [9.873, 5.429, 20.556], [6.136, 7.009, 20.934], [8.604, -0.64, 17.591], [11.402, 1.805, 19.132], [5.618, 7.378, 13.962], [9.892, 4.417, 13.191], [8.317, 3.698, 13.253], [4.764, 5.981, 13.71], [0.615, 2.919, 12.912], [11.306, 7.019, 21.009], [10.828, 1.336, 16.678], [10.172, 8.856, 15.088], [3.097, 5.775, 19.02], [9.094, 2.079, 12.561], [2.621, 7.247, 18.09], [4.512, 8.605, 14.076], [3.719, -0.016, 20.758], [1.049, 2.304, 14.493], [1.632, 0.787, 15.59], [4.172, 4.972, 17.347], [9.074, 2.21, 16.83], [8.891, 7.37, 16.971], [6.167, 1.748, 19.116], [7.222, 2.986, 17.03], [6.694, 9.891, 15.539], [0.962, 1.376, 11.973], [0.889, 7.089, 17.148], [3.302, 8.798, 18.841], [10.366, 8.66, 16.991], [1.518, 10.301, 14.013]]}, "run_times": ["melt and quench of 2 cells with the learned potential PET-MAD, 64 runs (171 atoms): 2,274 to 5,690 s each on 4 vCPUs (AMD EPYC, Intel Xeon).", "r²SCAN relaxation, 128 runs (171 atoms): 137 to 883 s each on 16 vCPUs (AMD EPYC, Intel Xeon).", "HSE06 single point, 3 runs (171 atoms): 1,009 to 1,162 s each on 16 vCPUs (AMD EPYC)."]}